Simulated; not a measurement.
{"material": "amorphous Ta₀.₈Zr₀.₂O₂.₄ on InAs", "family": "amorphous insulators on silicon, germanium and other cubic channels", "design": {"channel": "InAs", "host": "Ta", "guest": "Zr", "share": 0.2, "nitrogen": 0}, "what": "one periodic stack of amorphous Ta₀.₈Zr₀.₂O₂.₄ and InAs(001), with two interfaces", "formula": "In48Ta36Zr9As40O120", "method": "A stack is periodic, with two abrupt interfaces on InAs(001), and has no native oxide, interlayer, hydrogen or fixed charge. Both of the channel's faces end in In. The insulator has just enough extra anions to take the electrons of the faces' cut bonds. The insulator was melted and quenched between the faces by the learned potential PET-MAD, with every mass set to 25 u, under restraints that keep the channel whole, its back bonds free of anions, the anions apart and the film unpolarised. Then r²SCAN relaxed it for up to about eight steps at one k-point, with the channel's inner planes held, and lined up the two sides by the potentials at their atoms. The insulator's edges are medians over 6 cells of the glass alone, which PET-MAD quenched and r²SCAN relaxed. They are from PBE0 with 1/ε∞ of exact exchange, in one snapshot of PET-MAD's zero-point and 300 K vibrations. The channel's edges are HSE06's at r²SCAN's lattice, with the valence edge raised as spin–orbit coupling raises r²SCAN's. The code is our DFT code, but for the channel's lattice and spin–orbit shift and the glass's ε∞, which are VASP's.", "check_against_measurements": {"summary": "This method failed its check, against internal photoemission from one group on 12 channels and photoemission from seven groups on silicon. Between channels, a change in the insulator's conduction edge over the channel's valence edge was 0.68 eV off (root mean square), where 0.5 was allowed and predicting no change gives 0.70. A change of insulator was 0.69 eV off for electrons, against 0.64, and 0.87 for holes, against 0.92. Without silica, both were about twice as far off as predicting no change. Against internal photoemission, the conduction edges of insulators other than silica lay 0.5 eV too low on silicon, on average, and 0.5 eV too high on germanium. Barriers for holes were 0.7 eV too high on average, and Al₂O₃'s and HfO₂'s on silicon 0.9 to 2.3 eV too high. Nine of the alloy channels weren't compared, SiGe among them. The channel's gap, which the barrier for electrons subtracts, is unchecked, as are the density, the permittivity and the bonds.", "properties": {}}, "caveats": ["The potential feels no long-range field, and it sets where the ions near the interface end up, and so the interface's dipole. Melting eight pairs again in r²SCAN moved their mean barriers by up to 0.7 eV, and the standard errors leave that out.", "A stack has a gap if r²SCAN gives it over 0.3 eV at its one k-point. The others are averaged in, and the mean is unsound if they are the majority.", "By our own rule, a cell is partly crystallised if its cations' strongest Bragg peak is over half a perfect crystal's. Glassy ones have 0.15 to 0.4 of it, and some lie between.", "The hybrid's gaps of these glasses can miss those of real films by about 2 eV either way. Silica's is 9.9 eV against a measured 8.9 (Afanas'ev and Stesmans, 2000)."], "this_stack": {"electron_barrier_ev": 2.774, "hole_barrier_ev": 2.553, "r2scan_gap_at_one_k_point_ev": 1.146}, "mean_of_all_stacks": {"electron_barrier_ev": 2.699, "hole_barrier_ev": 2.628, "percent_with_a_gap": 100.0}, "partly_crystallised": false, "strongest_bragg_peak_of_the_cations": 0.203, "mean_atom_of_the_channel_faces": {"bonds_to_insulator_anions": 2.438, "bonds_to_insulator_cations": 0.125, "bonds_along_the_face": 0.0, "share_with_under_four_bonds": 0.0}, "largest_force_left_ev_angstrom": 0.19, "quench_ps": 13.8, "structure_from_learned_potential": {"lattice_angstrom": [[12.219, 0.0, 0.0], [0.0, 12.219, 0.0], [0.0, 0.0, 33.912]], "sites_fractional": [["In", 0.026, 0.0179, 0.4521], ["In", 0.2273, 0.248, 0.4626], ["In", 0.9902, 0.4966, 0.4272], ["In", 0.2234, 0.7377, 0.4671], ["In", 0.5285, 0.045, 0.4501], ["In", 0.7499, 0.2479, 0.4444], ["In", 0.4463, 0.4745, 0.4505], ["In", 0.7358, 0.7461, 0.4543], ["As", 0.1381, 0.3651, 0.4014], ["As", 0.3719, 0.1409, 0.4078], ["As", 0.1272, 0.8682, 0.4101], ["As", 0.3544, 0.6318, 0.4096], ["As", 0.6115, 0.3801, 0.4073], ["As", 0.8837, 0.121, 0.4044], ["As", 0.6221, 0.8813, 0.4094], ["As", 0.8622, 0.6443, 0.4015], ["In", 0.0005, 0.2491, 0.3588], ["In", 0.2567, 0.0022, 0.3635], ["In", 0.0046, 0.7574, 0.3598], ["In", 0.2516, 0.5028, 0.359], ["In", 0.4985, 0.2503, 0.3601], ["In", 0.7517, 0.997, 0.3611], ["In", 0.4963, 0.7518, 0.3631], ["In", 0.7429, 0.4978, 0.361], ["As", 0.125, 0.125, 0.3153], ["As", 0.375, 0.375, 0.3153], ["As", 0.125, 0.625, 0.3153], ["As", 0.375, 0.875, 0.3153], ["As", 0.625, 0.125, 0.3153], ["As", 0.875, 0.375, 0.3153], ["As", 0.625, 0.625, 0.3153], ["As", 0.875, 0.875, 0.3153], ["In", 0.0, 0.0, 0.2702], ["In", 0.25, 0.25, 0.2702], ["In", 0.0, 0.5, 0.2702], ["In", 0.25, 0.75, 0.2702], ["In", 0.5, 0.0, 0.2702], ["In", 0.75, 0.25, 0.2702], ["In", 0.5, 0.5, 0.2702], ["In", 0.75, 0.75, 0.2702], ["As", 0.125, 0.375, 0.2252], ["As", 0.375, 0.125, 0.2252], ["As", 0.125, 0.875, 0.2252], ["As", 0.375, 0.625, 0.2252], ["As", 0.625, 0.375, 0.2252], ["As", 0.875, 0.125, 0.2252], ["As", 0.625, 0.875, 0.2252], ["As", 0.875, 0.625, 0.2252], ["In", 0.0, 0.25, 0.1802], ["In", 0.25, 0.0, 0.1802], ["In", 0.0, 0.75, 0.1802], ["In", 0.25, 0.5, 0.1802], ["In", 0.5, 0.25, 0.1802], ["In", 0.75, 0.0, 0.1802], ["In", 0.5, 0.75, 0.1802], ["In", 0.75, 0.5, 0.1802], ["As", 0.125, 0.125, 0.1351], ["As", 0.375, 0.375, 0.1351], ["As", 0.125, 0.625, 0.1351], ["As", 0.375, 0.875, 0.1351], ["As", 0.625, 0.125, 0.1351], ["As", 0.875, 0.375, 0.1351], ["As", 0.625, 0.625, 0.1351], ["As", 0.875, 0.875, 0.1351], ["In", 0.9991, 0.0041, 0.0903], ["In", 0.2509, 0.25, 0.0913], ["In", 0.0011, 0.5007, 0.0892], ["In", 0.2516, 0.7457, 0.0903], ["In", 0.5049, 0.9995, 0.0919], ["In", 0.7427, 0.2559, 0.089], ["In", 0.507, 0.4981, 0.0862], ["In", 0.7503, 0.7452, 0.0907], ["As", 0.1393, 0.3818, 0.0451], ["As", 0.3933, 0.1384, 0.0504], ["As", 0.1274, 0.8757, 0.0477], ["As", 0.377, 0.6314, 0.04], ["As", 0.6299, 0.3748, 0.0371], ["As", 0.8761, 0.1345, 0.0463], ["As", 0.6237, 0.8716, 0.0468], ["As", 0.868, 0.6195, 0.0446], ["In", 0.9902, 0.2786, 0.0045], ["In", 0.266, 0.005, 0.0133], ["In", 0.9933, 0.7559, 0.0054], ["In", 0.2744, 0.4884, 0.9947], ["In", 0.4858, 0.2549, 0.9913], ["In", 0.7573, 0.9916, 0.0059], ["In", 0.476, 0.7888, 0.9992], ["In", 0.7779, 0.4875, 0.9897], ["O", 0.5362, 0.4106, 0.5113], ["Ta", 0.1115, 0.9821, 0.7502], ["O", 0.0153, 0.9336, 0.711], ["O", 0.0734, 0.6296, 0.9776], ["O", 0.6769, 0.1266, 0.8804], ["O", 0.8773, 0.8698, 0.9837], ["Ta", 0.0223, 0.5596, 0.5416], ["O", 0.19, 0.9915, 0.8462], ["O", 0.6459, 0.1426, 0.479], ["O", 0.4655, 0.6558, 0.7286], ["O", 0.2895, 0.6617, 0.7991], ["O", 0.8643, 0.7468, 0.8046], ["O", 0.3156, 0.4241, 0.7693], ["Ta", 0.4462, 0.7235, 0.5853], ["Ta", 0.6944, 0.1667, 0.9361], ["Zr", 0.8979, 0.8517, 0.6846], ["Ta", 0.7199, 0.4401, 0.6005], ["Ta", 0.1427, 0.5559, 0.6281], ["O", 0.184, 0.0709, 0.472], ["Ta", 0.4341, 0.3, 0.528], ["Ta", 0.9204, 0.3147, 0.9107], ["O", 0.6847, 0.6811, 0.8883], ["O", 0.4237, 0.339, 0.8846], ["Zr", 0.1887, 0.3715, 0.8023], ["O", 0.1112, 0.4826, 0.5779], ["O", 0.229, 0.8652, 0.5121], ["Ta", 0.9963, 0.4998, 0.7225], ["O", 0.6943, 0.6846, 0.6166], ["O", 0.2301, 0.4618, 0.8492], ["O", 0.3863, 0.5443, 0.9024], ["O", 0.1246, 0.6735, 0.5158], ["O", 0.3326, 0.1791, 0.5117], ["O", 0.0424, 0.2943, 0.811], ["O", 0.5327, 0.9392, 0.9156], ["Ta", 0.9505, 0.9642, 0.944], ["O", 0.5264, 0.4795, 0.7571], ["O", 0.8409, 0.5156, 0.6183], ["O", 0.0235, 0.4959, 0.4889], ["O", 0.7989, 0.1949, 0.7014], ["O", 0.6713, 0.6364, 0.7982], ["O", 0.6173, 0.1293, 0.6441], ["O", 0.7311, 0.2931, 0.5839], ["O", 0.834, 0.2221, 0.7846], ["Zr", 0.3543, 0.7057, 0.6851], ["O", 0.2346, 0.9894, 0.9235], ["Ta", 0.1388, 0.8882, 0.885], ["O", 0.0983, 0.4425, 0.7549], ["Ta", 0.8344, 0.6871, 0.605], ["O", 0.0393, 0.0338, 0.9015], ["O", 0.2126, 0.2329, 0.9032], ["O", 0.9238, 0.2135, 0.8699], ["O", 0.4467, 0.1098, 0.7978], ["O", 0.3792, 0.9173, 0.9757], ["Zr", 0.4655, 0.1694, 0.6615], ["O", 0.425, 0.5391, 0.6705], ["Ta", 0.6065, 0.5038, 0.808], ["Ta", 0.1657, 0.7041, 0.7602], ["Zr", 0.3421, 0.6466, 0.8595], ["O", 0.8698, 0.0348, 0.8338], ["Ta", 0.9473, 0.1767, 0.8145], ["O", 0.6499, 0.0112, 0.8004], ["O", 0.2662, 0.4645, 0.6289], ["O", 0.7989, 0.3939, 0.8927], ["O", 0.8643, 0.5813, 0.8545], ["O", 0.05, 0.8447, 0.9327], ["O", 0.3878, 0.3552, 0.5754], ["O", 0.7016, 0.8837, 0.8727], ["O", 0.5492, 0.7392, 0.9479], ["O", 0.4354, 0.101, 0.7143], ["Ta", 0.3992, 0.0102, 0.9258], ["Ta", 0.3212, 0.9559, 0.613], ["O", 0.3601, 0.8997, 0.669], ["Ta", 0.5816, 0.793, 0.8985], ["O", 0.8249, 0.9767, 0.6575], ["Zr", 0.5194, 0.4327, 0.916], ["O", 0.8802, 0.377, 0.4504], ["O", 0.4618, 0.5605, 0.5833], ["O", 0.4307, 0.5927, 0.4965], ["O", 0.1103, 0.8449, 0.7759], ["O", 0.6562, 0.6154, 0.4797], ["O", 0.8691, 0.5869, 0.935], ["Ta", 0.9473, 0.3434, 0.5006], ["O", 0.0261, 0.2327, 0.9461], ["O", 0.0493, 0.5015, 0.6683], ["O", 0.6912, 0.6285, 0.7173], ["O", 0.8072, 0.0316, 0.9376], ["O", 0.8896, 0.3856, 0.7247], ["Ta", 0.7265, 0.0138, 0.8475], ["O", 0.8094, 0.8114, 0.7299], ["O", 0.6386, 0.1039, 0.9817], ["O", 0.0787, 0.6408, 0.805], ["Ta", 0.3458, 0.9563, 0.7224], ["O", 0.1909, 0.8734, 0.6074], ["O", 0.5581, 0.7213, 0.5461], ["O", 0.6533, 0.009, 0.7161], ["O", 0.0279, 0.4158, 0.8973], ["O", 0.2728, 0.8111, 0.7295], ["O", 0.4737, 0.9275, 0.751], ["Ta", 0.753, 0.3108, 0.7413], ["Zr", 0.2759, 0.3876, 0.8996], ["O", 0.9341, 0.4177, 0.969], ["O", 0.2068, 0.034, 0.71], ["O", 0.0753, 0.2675, 0.4938], ["O", 0.9425, 0.0144, 0.5027], ["O", 0.0463, 0.6364, 0.8907], ["O", 0.2158, 0.1448, 0.9819], ["Ta", 0.7824, 0.6838, 0.7595], ["O", 0.4538, 0.5595, 0.8193], ["Ta", 0.9721, 0.6898, 0.8394], ["O", 0.4245, 0.9766, 0.4924], ["Ta", 0.3065, 0.0819, 0.8237], ["Ta", 0.7628, 0.5488, 0.8959], ["O", 0.7666, 0.0343, 0.5532], ["O", 0.6635, 0.5067, 0.9424], ["O", 0.7077, 0.4024, 0.7874], ["O", 0.9147, 0.721, 0.6525], ["Ta", 0.728, 0.0798, 0.6778], ["O", 0.4281, 0.1377, 0.949], ["Ta", 0.4204, 0.4514, 0.6228], ["O", 0.2231, 0.6683, 0.6518], ["O", 0.2637, 0.6054, 0.7289], ["O", 0.3496, 0.3606, 0.4797], ["Ta", 0.0319, 0.5458, 0.9341], ["Ta", 0.3832, 0.5613, 0.7654], ["O", 0.0228, 0.8671, 0.5494], ["O", 0.4429, 0.3222, 0.6542], ["Ta", 0.5661, 0.5797, 0.5213], ["O", 0.2712, 0.9978, 0.7759], ["O", 0.2402, 0.7731, 0.8794], ["O", 0.5991, 0.4612, 0.6356], ["O", 0.9317, 0.4204, 0.5475], ["O", 0.5383, 0.1992, 0.5463], ["O", 0.6259, 0.2049, 0.7511], ["O", 0.6807, 0.5129, 0.556], ["Ta", 0.1488, 0.791, 0.56], ["O", 0.8944, 0.6357, 0.5524], ["O", 0.8137, 0.2487, 0.9507], ["Zr", 0.579, 0.5281, 0.6983], ["O", 0.4591, 0.7254, 0.6398], ["O", 0.4375, 0.8892, 0.5891], ["O", 0.4664, 0.7524, 0.8663], ["O", 0.8227, 0.2472, 0.5066], ["O", 0.1857, 0.4774, 0.9422], ["O", 0.4005, 0.3947, 0.9639], ["O", 0.0189, 0.8316, 0.8553], ["O", 0.5932, 0.2855, 0.9376], ["O", 0.252, 0.2216, 0.8167], ["O", 0.8414, 0.8334, 0.5848], ["Ta", 0.8666, 0.9193, 0.5372], ["Ta", 0.2905, 0.0208, 0.5104], ["Zr", 0.701, 0.1761, 0.5393], ["O", 0.3848, 0.0549, 0.8712], ["O", 0.303, 0.7202, 0.568], ["O", 0.618, 0.4803, 0.8643], ["O", 0.8013, 0.8311, 0.5006], ["O", 0.0797, 0.674, 0.591], ["O", 0.0563, 0.6583, 0.7259], ["O", 0.0378, 0.0859, 0.7802], ["Ta", 0.5531, 0.071, 0.7605], ["O", 0.0318, 0.0417, 0.9782], ["Ta", 0.1423, 0.1295, 0.9349], ["O", 0.8853, 0.5773, 0.7536], ["O", 0.6662, 0.3895, 0.7068], ["O", 0.3508, 0.0985, 0.6324], ["O", 0.2733, 0.0286, 0.5649]]}, "structure_after_r2scan": {"lattice_angstrom": [[12.219, 0.0, 0.0], [0.0, 12.219, 0.0], [0.0, 0.0, 33.912]], "sites_fractional": [["In", 0.0237, 0.0097, 0.4523], ["In", 0.2264, 0.2387, 0.4623], ["In", 0.9884, 0.4905, 0.429], ["In", 0.2213, 0.7292, 0.4688], ["In", 0.5263, 0.0373, 0.4497], ["In", 0.7501, 0.2429, 0.4437], ["In", 0.4454, 0.4678, 0.451], ["In", 0.733, 0.7355, 0.454], ["As", 0.1379, 0.363, 0.402], ["As", 0.3714, 0.1364, 0.4076], ["As", 0.1286, 0.8615, 0.4107], ["As", 0.3544, 0.6292, 0.4107], ["As", 0.6115, 0.3769, 0.4078], ["As", 0.8848, 0.117, 0.4044], ["As", 0.622, 0.8754, 0.4094], ["As", 0.8633, 0.6388, 0.4018], ["In", 0.9999, 0.2481, 0.3592], ["In", 0.2541, 0.9986, 0.364], ["In", 0.0037, 0.7554, 0.3601], ["In", 0.2505, 0.502, 0.3597], ["In", 0.4978, 0.2493, 0.3604], ["In", 0.7502, 0.9952, 0.3615], ["In", 0.4943, 0.7489, 0.3635], ["In", 0.7414, 0.4953, 0.3613], ["As", 0.125, 0.125, 0.3153], ["As", 0.375, 0.375, 0.3153], ["As", 0.125, 0.625, 0.3153], ["As", 0.375, 0.875, 0.3153], ["As", 0.625, 0.125, 0.3153], ["As", 0.875, 0.375, 0.3153], ["As", 0.625, 0.625, 0.3153], ["As", 0.875, 0.875, 0.3153], ["In", 0.0, 0.0, 0.2702], ["In", 0.25, 0.25, 0.2702], ["In", 0.0, 0.5, 0.2702], ["In", 0.25, 0.75, 0.2702], ["In", 0.5, 0.0, 0.2702], ["In", 0.75, 0.25, 0.2702], ["In", 0.5, 0.5, 0.2702], ["In", 0.75, 0.75, 0.2702], ["As", 0.125, 0.375, 0.2252], ["As", 0.375, 0.125, 0.2252], ["As", 0.125, 0.875, 0.2252], ["As", 0.375, 0.625, 0.2252], ["As", 0.625, 0.375, 0.2252], ["As", 0.875, 0.125, 0.2252], ["As", 0.625, 0.875, 0.2252], ["As", 0.875, 0.625, 0.2252], ["In", 0.0, 0.25, 0.1802], ["In", 0.25, 0.0, 0.1802], ["In", 0.0, 0.75, 0.1802], ["In", 0.25, 0.5, 0.1802], ["In", 0.5, 0.25, 0.1802], ["In", 0.75, 0.0, 0.1802], ["In", 0.5, 0.75, 0.1802], ["In", 0.75, 0.5, 0.1802], ["As", 0.125, 0.125, 0.1351], ["As", 0.375, 0.375, 0.1351], ["As", 0.125, 0.625, 0.1351], ["As", 0.375, 0.875, 0.1351], ["As", 0.625, 0.125, 0.1351], ["As", 0.875, 0.375, 0.1351], ["As", 0.625, 0.625, 0.1351], ["As", 0.875, 0.875, 0.1351], ["In", 0.0013, 0.0013, 0.0903], ["In", 0.2492, 0.2511, 0.0909], ["In", 0.0011, 0.5018, 0.0875], ["In", 0.2509, 0.7448, 0.0893], ["In", 0.5062, 0.9975, 0.0923], ["In", 0.7416, 0.2566, 0.0894], ["In", 0.507, 0.4973, 0.0862], ["In", 0.7555, 0.7398, 0.0902], ["As", 0.1327, 0.3753, 0.043], ["As", 0.3943, 0.1383, 0.0507], ["As", 0.1236, 0.8713, 0.0454], ["As", 0.3747, 0.6268, 0.039], ["As", 0.6292, 0.374, 0.0369], ["As", 0.8751, 0.1321, 0.0473], ["As", 0.6193, 0.862, 0.0481], ["As", 0.8774, 0.6279, 0.0404], ["In", 0.9851, 0.2672, 0.001], ["In", 0.2706, 0.9984, 0.0155], ["In", 0.0032, 0.7594, 0.9942], ["In", 0.2621, 0.4895, 0.9937], ["In", 0.4755, 0.2589, 0.9918], ["In", 0.7586, 0.9819, 0.0116], ["In", 0.4766, 0.7808, 0.9976], ["In", 0.7804, 0.4878, 0.9901], ["O", 0.5362, 0.3999, 0.511], ["Ta", 0.1215, 0.9711, 0.7482], ["O", 0.0345, 0.9155, 0.7074], ["O", 0.0832, 0.6155, 0.9767], ["O", 0.6644, 0.1328, 0.8786], ["O", 0.8652, 0.8759, 0.9783], ["Ta", 0.0243, 0.5481, 0.5434], ["O", 0.2007, 0.9734, 0.8449], ["O", 0.6494, 0.1308, 0.4768], ["O", 0.4662, 0.6487, 0.7282], ["O", 0.2904, 0.6485, 0.7986], ["O", 0.8651, 0.7395, 0.8059], ["O", 0.3186, 0.4114, 0.7681], ["Ta", 0.4498, 0.7139, 0.5856], ["Ta", 0.6889, 0.1662, 0.933], ["Zr", 0.9088, 0.8404, 0.6837], ["Ta", 0.7206, 0.4239, 0.5987], ["Ta", 0.1464, 0.5429, 0.629], ["O", 0.1816, 0.0611, 0.4726], ["Ta", 0.4352, 0.2887, 0.5278], ["Ta", 0.9196, 0.3068, 0.9079], ["O", 0.692, 0.6805, 0.8909], ["O", 0.4354, 0.3319, 0.8856], ["Zr", 0.1924, 0.3621, 0.8028], ["O", 0.1122, 0.4686, 0.5795], ["O", 0.2234, 0.8571, 0.5135], ["Ta", 0.9995, 0.4924, 0.7234], ["O", 0.6878, 0.6599, 0.6192], ["O", 0.2382, 0.4495, 0.8502], ["O", 0.3899, 0.5372, 0.903], ["O", 0.1249, 0.6642, 0.5175], ["O", 0.3278, 0.1712, 0.5129], ["O", 0.0519, 0.2778, 0.8101], ["O", 0.5279, 0.9285, 0.9146], ["Ta", 0.9408, 0.9595, 0.9372], ["O", 0.5313, 0.4754, 0.7556], ["O", 0.8402, 0.4983, 0.6183], ["O", 0.0245, 0.4859, 0.4901], ["O", 0.8028, 0.1912, 0.7], ["O", 0.6744, 0.6273, 0.798], ["O", 0.6204, 0.1155, 0.6467], ["O", 0.73, 0.2772, 0.5816], ["O", 0.8401, 0.216, 0.7818], ["Zr", 0.3554, 0.6991, 0.6849], ["O", 0.2374, 0.9772, 0.9233], ["Ta", 0.1474, 0.88, 0.8842], ["O", 0.0999, 0.4404, 0.7576], ["Ta", 0.8278, 0.6695, 0.6066], ["O", 0.0487, 0.0235, 0.8984], ["O", 0.2223, 0.2182, 0.9034], ["O", 0.9221, 0.2092, 0.8663], ["O", 0.4523, 0.1043, 0.7977], ["O", 0.381, 0.9134, 0.9768], ["Zr", 0.4698, 0.1613, 0.6634], ["O", 0.431, 0.5319, 0.6699], ["Ta", 0.6092, 0.4958, 0.8077], ["Ta", 0.1686, 0.6964, 0.7605], ["Zr", 0.3408, 0.6317, 0.8587], ["O", 0.8767, 0.0261, 0.8307], ["Ta", 0.9502, 0.1635, 0.8113], ["O", 0.6619, 0.0275, 0.8051], ["O", 0.2716, 0.4552, 0.6287], ["O", 0.7942, 0.3863, 0.8945], ["O", 0.8663, 0.5728, 0.8548], ["O", 0.0465, 0.8392, 0.9353], ["O", 0.3984, 0.3409, 0.5768], ["O", 0.6848, 0.8746, 0.8649], ["O", 0.5402, 0.7295, 0.9452], ["O", 0.4419, 0.0892, 0.7149], ["Ta", 0.4003, 0.0049, 0.9271], ["Ta", 0.3271, 0.946, 0.6138], ["O", 0.3664, 0.887, 0.6702], ["Ta", 0.5775, 0.7847, 0.8958], ["O", 0.8326, 0.9677, 0.6592], ["Zr", 0.5228, 0.4343, 0.9166], ["O", 0.8774, 0.3726, 0.4517], ["O", 0.464, 0.5509, 0.5834], ["O", 0.4282, 0.5812, 0.498], ["O", 0.1152, 0.8371, 0.7766], ["O", 0.6505, 0.6047, 0.4785], ["O", 0.8715, 0.5841, 0.9353], ["Ta", 0.9467, 0.3327, 0.5012], ["O", 0.038, 0.2394, 0.9425], ["O", 0.056, 0.4879, 0.67], ["O", 0.6901, 0.6361, 0.7176], ["O", 0.8122, 0.013, 0.9106], ["O", 0.8948, 0.3781, 0.7256], ["Ta", 0.7401, 0.0119, 0.8548], ["O", 0.8238, 0.8089, 0.7307], ["O", 0.6584, 0.0695, 0.9725], ["O", 0.0798, 0.6347, 0.8055], ["Ta", 0.3572, 0.9483, 0.7238], ["O", 0.1952, 0.8635, 0.609], ["O", 0.5606, 0.7116, 0.5457], ["O", 0.668, 0.9992, 0.7202], ["O", 0.0231, 0.4117, 0.8939], ["O", 0.2775, 0.8032, 0.7305], ["O", 0.4857, 0.9221, 0.7535], ["Ta", 0.7546, 0.305, 0.7401], ["Zr", 0.285, 0.3726, 0.901], ["O", 0.9293, 0.4087, 0.9668], ["O", 0.2205, 0.0268, 0.7098], ["O", 0.0734, 0.2562, 0.4928], ["O", 0.9421, 0.9921, 0.5031], ["O", 0.0474, 0.6291, 0.891], ["O", 0.2091, 0.1268, 0.9817], ["Ta", 0.7862, 0.6824, 0.7597], ["O", 0.4544, 0.5452, 0.8185], ["Ta", 0.9743, 0.6831, 0.8402], ["O", 0.4194, 0.9677, 0.491], ["Ta", 0.3165, 0.0746, 0.8235], ["Ta", 0.7643, 0.545, 0.8961], ["O", 0.7649, 0.0182, 0.5526], ["O", 0.6649, 0.5056, 0.9433], ["O", 0.7077, 0.3917, 0.7874], ["O", 0.9093, 0.7039, 0.6534], ["Ta", 0.7345, 0.0698, 0.6797], ["O", 0.4357, 0.1315, 0.9505], ["Ta", 0.4262, 0.4393, 0.6233], ["O", 0.2252, 0.658, 0.6521], ["O", 0.266, 0.5969, 0.7286], ["O", 0.3518, 0.3489, 0.4792], ["Ta", 0.0317, 0.534, 0.9329], ["Ta", 0.3848, 0.5488, 0.7644], ["O", 0.0194, 0.854, 0.5543], ["O", 0.4394, 0.3137, 0.6574], ["Ta", 0.5653, 0.5694, 0.5216], ["O", 0.2792, 0.9875, 0.7758], ["O", 0.2426, 0.76, 0.8795], ["O", 0.5989, 0.4417, 0.6333], ["O", 0.9331, 0.4075, 0.5485], ["O", 0.538, 0.1832, 0.5424], ["O", 0.6278, 0.2007, 0.7474], ["O", 0.6832, 0.5006, 0.5548], ["Ta", 0.1498, 0.7822, 0.5622], ["O", 0.8966, 0.6226, 0.5547], ["O", 0.8244, 0.2209, 0.9469], ["Zr", 0.584, 0.5304, 0.6976], ["O", 0.4625, 0.716, 0.64], ["O", 0.4438, 0.8803, 0.5901], ["O", 0.467, 0.7369, 0.8631], ["O", 0.8233, 0.2341, 0.5056], ["O", 0.1838, 0.4629, 0.9399], ["O", 0.392, 0.3909, 0.9622], ["O", 0.0202, 0.8243, 0.8574], ["O", 0.5964, 0.2863, 0.943], ["O", 0.2591, 0.2126, 0.8175], ["O", 0.8308, 0.8152, 0.5861], ["Ta", 0.864, 0.9015, 0.5383], ["Ta", 0.2881, 0.0126, 0.5108], ["Zr", 0.7016, 0.1602, 0.5374], ["O", 0.3858, 0.052, 0.8724], ["O", 0.3068, 0.7122, 0.5683], ["O", 0.621, 0.4815, 0.8651], ["O", 0.8, 0.8122, 0.5019], ["O", 0.0844, 0.6609, 0.5921], ["O", 0.0587, 0.653, 0.726], ["O", 0.0406, 0.0756, 0.7751], ["Ta", 0.5683, 0.0623, 0.7635], ["O", 0.005, 0.053, 0.9716], ["Ta", 0.1394, 0.121, 0.9339], ["O", 0.8844, 0.5731, 0.7519], ["O", 0.6766, 0.3953, 0.7063], ["O", 0.3597, 0.0879, 0.6328], ["O", 0.2774, 0.0168, 0.5658]]}, "definitions": "The barrier for holes is the channel's valence edge less the insulator's, and that for electrons is the insulator's conduction edge less the channel's. By our own rule, the glass's valence edge passes over one filled level for every 20 anions, which in oxides usually puts it 0.2 to 0.7 eV under the highest, and with nitrogen can put it further. Its conduction edge passes over up to as many empty levels that are spread over fewer than ten atoms.", "run_times": ["r²SCAN and HSE06 on the channel's crystal in our DFT code (8 atoms): 52 s on 16 vCPUs (AMD EPYC).", "melt, quench and vibrations of the glass with PET-MAD, 6 runs (102 atoms): 1,715 to 2,335 s each on 4 vCPUs (AMD EPYC).", "r²SCAN relaxation of the glass in our DFT code, 6 runs (102 atoms): 155 to 706 s each on 16 vCPUs (AMD EPYC, Intel Xeon).", "levels of the glass in our DFT code, once with HSE06 and twice with dielectric-dependent PBE0, 6 runs (102 atoms): 249 to 494 s each on 16 vCPUs (AMD EPYC, Intel Xeon).", "melt and quench of the insulator on the channel with PET-MAD, 10 runs (253 atoms): 790 to 1,786 s each on 16 vCPUs (AMD EPYC, Intel Xeon).", "r²SCAN relaxation of the stack in our DFT code, 10 runs (253 atoms): 319 to 765 s each on 16 vCPUs (AMD EPYC, Intel Xeon)."]}